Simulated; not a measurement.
{"reaction": "BiH2(CF3) → BiH + CHF3", "what": "Reductive elimination of H–CF3 from dihydrido(trifluoromethyl)bismuth, in the gas", "ligands": {"CF3": "trifluoromethyl"}, "about": "Each species is calculated as one uncharged molecule in vacuum, in its lowest form found, whatever its form in a real solid, liquid or vapour. Molecules are chosen to fill series, and some have never been made.", "series": ["Reductive elimination of H–CF3 from MH2(CF3), in the gas", "Reductive elimination of H–X from BiH2X, in the gas"], "method": {"program": "The DFT code, in Gaussian basis sets, with all electrons and scalar relativity (X2C).", "structures": "Shapes, conformers and spins were searched with the learned potential OrbMol-v2. The lowest few of each spin were then relaxed in PBE0-D3(BJ), which also gave the harmonic vibrations. That used x2c-TZVPPall on C and H, and the energies' basis on other atoms.", "energies": "Single points on those structures, each with a search for lower electronic states, in x2c-TZVPPall (quadruple zeta from K on) with added diffuse functions, and with no counterpoise correction. Open shells are unrestricted, and so is a singlet where that lowers it. Each species has the spin that is lowest in ωB97M-V, which is the main method. ωB97M(2) is a double hybrid.", "CCSD(T)": "On restricted Hartree–Fock orbitals, in x2c-TZVPPall, plus MP2's change on going to x2c-QZVPPall with added diffuse functions. Hf to Hg instead have cc-pwCVTZ-PP and cc-pwCVQZ-PP, with core potentials. The valence is correlated, with any shells just under it, and the rest is frozen. It isn't extrapolated to a complete basis.", "thermal_terms": "An ideal gas at 1 bar, of rigid rotors with PBE0-D3(BJ)'s unscaled harmonic vibrations. The entropy of modes under about 100 cm⁻¹ is damped by Grimme's formula. Only one conformer counts, so entropies and free energies of floppy molecules are rough. All the methods share these terms, and the spin–orbit shift.", "charges_and_bond_orders": "Intrinsic charges and spin populations come from the DFT code's own form of intrinsic atomic orbitals, and bond orders are Wiberg–Mayer indices in similar orbitals.", "spin_orbit_coupling": "Its shift is that of self-consistent two-component PBE0, in a triple-zeta basis with spin–orbit core potentials on heavy atoms. A light degenerate radical has its first-order lowering instead, and a free F, Cl or Br atom has its hydride's shift plus that lowering (an atom's from the DFT code's built-in PBE atom)."}, "check_against_measurements": "This reaction counts as unchecked, as the check had too few cases like it. On 16 measured enthalpies of reductive elimination (of H2, CH4, SiH4 or a halogen, mostly from groups 13 and 14), ωB97M-V is off by a mean of 11 kJ/mol (3.7%), and passes the marks that were set beforehand.", "check_of_the_search": "Of 139 random reactions that were searched again, with 2.5 times the effort and other random starts, 0 of 263 species and 2 of 32 saddles came out over 4 kJ/mol lower. The largest fall in a barrier was 41 kJ/mol (13%). The reaction enthalpies moved by a mean of 0.1 kJ/mol (0.04%). That leaves out 1 whose repeat hadn't ended.", "doubts": ["BiH has a degenerate ground state, whose spin–orbit lowering (about 30 kJ/mol to first order) is treated only roughly, and may be missed in part or wholly. Every method shares that error."], "products_less_reactants": {"enthalpy_at_298_K_kJ_per_mol": {"ωB97M-V": -33.7, "PBE0-D3(BJ)": -31.4, "r²SCAN-D4": -30.6, "ωB97M(2)": -35.3, "CCSD(T)": -39.4}, "agreement": "The 5 values agree on its sign. They span 9 kJ/mol, or 26% of ωB97M-V's.", "its_parts_kJ_per_mol": {"ωB97M-V electronic energy": -0.4, "spin–orbit shift": -43.6, "PBE0-D3(BJ) zero-point energy": 9.2, "heating to 298 K": 1.1}, "PBE0-D3(BJ)_entropy_at_298_K_J_per_mol_K": 124, "ωB97M-V_Gibbs_energy_at_1_bar_kJ_per_mol": {"298 K": -71, "500 K": -95, "700 K": -119}, "D3(BJ)_dispersion's_part_of_PBE0's_value_kJ_per_mol": 6.6}, "barrier": {"path": "One step, in the reactant's spin, in which a hydrogen moves from the centre to the ligand, which leaves. No other mechanism was searched, and one may be faster. No saddle in the product's spin was searched, nor the crossing to it, so the real rate may be higher or lower by powers of ten.", "search": "It's the lowest found in 16 tries with the learned potential OrbMol-v2, refined in PBE0-D3(BJ). It was followed downhill to both sides in PBE0-D3(BJ) too.", "check_against_measurements": "This reaction counts as unchecked, as the check had too few cases like it. A check on 9 measured activation energies (of β-hydride elimination from alkyls of B, Al and Ga, and of the decay of SiH4, Si2H6 and GeH4) missed its marks, as only 5 gave a saddle in PBE0. With ωB97M-V added for such saddles, 9 of the same cases give one, and ωB97M-V is off by a mean of 10 kJ/mol (6.3%), and most on Si2H6, whose saddle lies under its products. Its changes between like molecules are 83% off, and too few are clear for a verdict.", "notes": ["The saddle is a singlet, and leads to products of that spin or to their complex. Reaching the triplet product needs a change of spin, and a saddle in that spin may lie lower."], "from_the_separate_reactants_to_the_saddle_without_tunnelling": {"enthalpy_at_298_K_kJ_per_mol": {"ωB97M-V": 164.7, "PBE0-D3(BJ)": 159.5, "r²SCAN-D4": 156.8, "ωB97M(2)": 164.8, "CCSD(T)": 163.4}, "agreement": "The 5 values agree on its sign. They span 8 kJ/mol, or 5% of ωB97M-V's.", "its_parts_kJ_per_mol": {"ωB97M-V electronic energy": 192.2, "spin–orbit shift": -23.9, "PBE0-D3(BJ) zero-point energy": -3.0, "heating to 298 K": -0.6}, "PBE0-D3(BJ)_entropy_at_298_K_J_per_mol_K": 4, "ωB97M-V_Gibbs_energy_at_1_bar_kJ_per_mol": {"298 K": 164, "500 K": 163, "700 K": 163}, "D3(BJ)_dispersion's_part_of_PBE0's_value_kJ_per_mol": 0.0}, "saddle_in_PBE0-D3(BJ)": {"imaginary_wavenumber_cm⁻¹": 1113, "breaking": [{"bond": "Bi–H", "length_Å": 1.845, "order": 0.58}, {"bond": "Bi–C", "length_Å": 2.633, "order": 0.56}], "forming": [{"bond": "C–H", "length_Å": 1.463, "order": 0.37}], "moving_hydrogen's_intrinsic_charge_e": 0.07, "centre's_intrinsic_charge_e": 0.14, "atoms_Å": "Bi 0.000 0.000 0.000; H -1.137 -1.079 0.972; H -1.399 0.237 -1.084; F -2.688 -1.121 2.161; C -1.749 -0.188 1.959; F -0.964 -0.164 3.031; F -2.392 0.969 1.850"}}, "rates": {"method": "Transition-state theory for this one path, with no tunnelling or recrossing. It's capped where the step or its reverse would outrun the collisions of hard spheres 5 Å across. No saddle in the product's spin was searched, nor the crossing to it, so the real rate may be higher or lower by powers of ten. It's the forward rate alone, in the high-pressure limit, so a small molecule at a reactor's pressure can be far slower, and a surface far faster. The rates aren't checked against measurements, and an error of 10 kJ/mol changes one 8-fold at 300 °C. The methods share their entropies, whose error can be tenfold too, and isn't in the spread.", "200 °C": {"log10_of_the_rate_per_s": {"ωB97M-V": -5.0, "PBE0-D3(BJ)": -4.4, "r²SCAN-D4": -4.1, "ωB97M(2)": -5.0, "CCSD(T)": -4.9}, "spread_across_methods_in_powers_of_ten": 0.9, "in_ωB97M-V": {"set_by": "the saddle", "ΔH_kJ_per_mol": 164, "log10_of_the_prefactor_of_exp(−ΔH/RT)_per_s": 13.0}}, "300 °C": {"log10_of_the_rate_per_s": {"ωB97M-V": -1.8, "PBE0-D3(BJ)": -1.3, "r²SCAN-D4": -1.1, "ωB97M(2)": -1.8, "CCSD(T)": -1.7}, "spread_across_methods_in_powers_of_ten": 0.7, "in_ωB97M-V": {"set_by": "the saddle", "ΔH_kJ_per_mol": 163, "log10_of_the_prefactor_of_exp(−ΔH/RT)_per_s": 13.1}}, "400 °C": {"log10_of_the_rate_per_s": {"ωB97M-V": 0.5, "PBE0-D3(BJ)": 0.9, "r²SCAN-D4": 1.1, "ωB97M(2)": 0.5, "CCSD(T)": 0.6}, "spread_across_methods_in_powers_of_ten": 0.6, "in_ωB97M-V": {"set_by": "the saddle", "ΔH_kJ_per_mol": 162, "log10_of_the_prefactor_of_exp(−ΔH/RT)_per_s": 13.1}}}, "species": [{"species": "BiH2(CF3)", "name": "dihydrido(trifluoromethyl)bismuth", "formula": "CH2BiF3", "spin": "singlet", "starts_relaxed": {"by the learned potential": 24, "by DFT, until clearly higher": 5}, "in_PBE0-D3(BJ)": {"bonds_to_the_centre": [{"ligand": "H", "count": 2, "distances_Å": {"Bi–H": 1.783}, "bond_order": 0.98, "relaxed_force_constant_N_per_m": 202, "ligand's_intrinsic_charge_e": -0.09}, {"ligand": "CF3", "count": 1, "distances_Å": {"Bi–C": 2.31}, "bond_order": 0.85, "relaxed_force_constant_N_per_m": 168, "ligand's_intrinsic_charge_e": -0.25}], "angles_degrees": {"C–Bi–H": [90], "H–Bi–H": [90]}, "centre's_charge_e": {"intrinsic": 0.43, "Bader": 0.94}, "dipole_moment_D": 2.75, "highest_filled_level_eV": -8.08, "orbital_gap_eV": 6.88, "zero_point_energy_kJ_per_mol": 68.3, "entropy_at_298_K_J_per_mol_K": 350, "strongest_harmonic_infrared_bands_[cm⁻¹,km/mol]": [[569, 30], [771, 17], [1122, 607], [1153, 226], [1849, 390]], "atoms_Å": "Bi 0.000 0.000 0.000; H 0.005 -1.783 0.040; H -1.378 -0.015 -1.132; F -2.482 -0.820 1.686; C -1.465 0.041 1.786; F -0.820 -0.240 2.931; F -1.998 1.268 1.928"}}, {"species": "BiH", "name": "bismuth monohydride", "formula": "HBi", "spin": "triplet", "⟨S²⟩_in_ωB97M-V": 2.005, "spins_tried": ["singlet", "triplet"], "starts_relaxed": {"by the learned potential": 18, "by DFT, until clearly higher": 2}, "in_PBE0-D3(BJ)": {"bonds_to_the_centre": [{"ligand": "H", "count": 1, "distances_Å": {"Bi–H": 1.792}, "bond_order": 0.99, "relaxed_force_constant_N_per_m": 194, "ligand's_intrinsic_charge_e": -0.09}], "centre's_charge_e": {"intrinsic": 0.09, "Bader": 0.29}, "centre's_intrinsic_spin_population": 2.06, "dipole_moment_D": 0.66, "highest_filled_level_eV": -6.15, "orbital_gap_eV": 3.42, "zero_point_energy_kJ_per_mol": 10.8, "entropy_at_298_K_J_per_mol_K": 214, "strongest_harmonic_infrared_bands_[cm⁻¹,km/mol]": [[1811, 232]], "atoms_Å": "Bi 0.000 0.000 0.000; H -0.210 0.771 1.604"}}, {"species": "CHF3", "name": "trifluoromethane", "formula": "CHF3", "smiles": "FC(F)F", "spin": "singlet"}], "run_times": ["search over shapes, conformers and spins, with the learned potential OrbMol-v2, 3 runs (2 to 7 atoms): 14 to 36 s each on 4 vCPUs (AMD EPYC).", "PBE0-D3(BJ) relaxations and vibrations, in the DFT code, 3 runs (2 to 7 atoms): 51 to 443 s each on 4 vCPUs (AMD EPYC).", "single points in four functionals, with PBE0's charges and bond orders, in the DFT code, 4 runs (2 to 7 atoms): 19 to 163 s each on 4 vCPUs (AMD EPYC).", "PBE0 single points without and with spin–orbit coupling, in the DFT code, 4 runs (2 to 7 atoms): 5 to 9 s each on 4 vCPUs (AMD EPYC).", "CCSD(T) in a triple-zeta basis, and MP2 in a quadruple-zeta one, in the DFT code, 2 runs (7 atoms): 24 to 30 s each on 16 vCPUs (AMD EPYC).", "CCSD(T) in a triple-zeta basis, and MP2 in a quadruple-zeta one, in the DFT code, 2 runs (2 to 5 atoms): 8 to 17 s each on 4 vCPUs (AMD EPYC).", "search for the saddle point, with the learned potential OrbMol-v2 (7 atoms): 52 s on 4 vCPUs (AMD EPYC).", "PBE0-D3(BJ) saddle search and vibrations, in the DFT code (7 atoms): 522 s on 4 vCPUs (AMD EPYC)."]}